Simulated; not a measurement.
{"formula": "Sn2TaNbS4", "space_group": "P-6m2", "property": "band gap", "method": {"name": "HSE06, without phonons or spin–orbit coupling, but for the values that name the coupling", "program": "dft", "known_error": "In our tests HSE06 closed several narrow gaps, of up to 0.3 eV, and an optical one of 0.75 eV. A zero can also be false where the real crystal has a lower symmetry."}, "notes": ["The calculation keeps the crystal's symmetry, so it could miss a gap that needs orbitals or charges to order, or atoms to pair."], "structure": {"cell": {"a": 3.337, "c": 17.469}, "sites": [["Sn", "2g", 0, 0, 0.2515], ["Ta", "1c", "1/3", "2/3", 0], ["Nb", "1f", "2/3", "1/3", 0.5], ["S", "2g", 0, 0, 0.0885], ["S", "2g", 0, 0, 0.4111]], "relaxed_in": "r²SCAN", "starting_structure": "a calculated one from the Open Quantum Materials Database"}, "values": {"band_gap_eV": 0.0, "band_gap_with_spin_orbit_eV": 0.0}, "ground_state": {"method": "r²SCAN", "program": "dft", "energy_above_hull_meV_per_atom": 1, "band_gap_eV": 0.0, "band_gap_with_spin_orbit_eV": 0.0, "magnetic_order": "none"}, "notes_on_the_results": {"notes": ["When HSE06 is made self-consistent with spin–orbit coupling, there is still no gap."]}, "run_times": {"this_property": ["HSE06 single point with band energies (8 atoms, 128 k-points, bands at 4 k-points): 37 s on 16 vCPUs (AMD EPYC).", "HSE06 single point (8 atoms, 128 k-points): 17 s on 16 vCPUs (AMD EPYC).", "r²SCAN+SOC single point with band energies (8 atoms, 200 k-points, with a search for the band edges over many further k-points): 14 s on 16 vCPUs (AMD EPYC).", "HSE06+SOC single point with band energies (8 atoms, 128 k-points, bands at 1 k-point): 4.0 min on 16 vCPUs (AMD EPYC).", "Together these used 82 vCPU-minutes."]}}